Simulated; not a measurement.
{"formula": "As2Te3", "space_group": "C2/m", "property": "a dopant's or impurity's charge states, levels and formation energy", "of": {"defect": "interstitial Pd"}, "series": ["Guests between the atoms in As2Te3 (C2/m)", "Pd between the atoms in different crystals"], "results": {"r²SCAN+rVV10": {"method": {"name": "r²SCAN+rVV10 supercell at one k-point, searched from several starting structures in PBEsol, corrected for its size, and set against HSE06's band edges, with the energies of the states that are stable or nearly so from a larger supercell of 100 atoms at four k-points", "program": "VASP 6.6.1 for the supercells and the alignment of the band edges, and our DFT code for the host's permittivities, gap in HSE06 and competing phases, with our own scripts for the search, the relaxations and the size correction", "known_error": "As it's run here, against 10 measured levels of interstitials (all in Si or Ge), this method was 0.08 eV off on average, or 7% of the gap (18% at worst), where guessing mid-gap is 27% off. Any that it didn't find in the gap (2) count as at its edge. That passed our mark. As it's run here, against 33 measured levels of 4d and 5d metals on a site (21 in Si or Ge), this method was 0.18 eV off on average, or 14% of the gap (35% at worst), and mostly too high, where guessing mid-gap is 26% off. Any that it didn't find in the gap (5) count as at its edge. That passed our mark. For impurities of all sorts it missed our pass mark in Ge, since it lacked over a fifth of the levels and it often mistook the change from one guest to another: 29 levels were 24% of the gap off on average, and mostly too high. The tests of the method as it's run here weren't blind: the calculation, and our rules for which values count, were refined after results on those cases had been seen, though nothing was fitted to them. Formation energies were checked only for 8 interstitial 3d metals in Si, and were 0.43 eV (16%) from measured ones on average, and mostly too low.", "formation_energies": "They are VASP's, all shifted by under 0.01 eV, which is our DFT code's difference from it on single points at a charge of 0, each with its own elements. That is because VASP's PAW files here are lighter."}, "values": {"host_band_gap_in_HSE06_eV": 0.76, "stable_charges": null, "transition_levels": [{"charges": "+2/0", "above_valence_band_eV": null, "below_conduction_band_eV": null}], "formation_energy_with_fermi_level_at_valence_band_top_eV": {"+2": null, "+1": 1.11, "0": 1.14}, "formation_energy_with_fermi_level_in_mid_gap_eV": null, "growth_for_these_energies": {"favours_the_defect": "most", "chemical_potentials_from_elements_at_0_K_eV": {"Pd": -1.05}, "in_equilibrium_with": ["elemental Te", "solid PdAs₂ from the Materials Project"]}}, "bader_charges": {"method": "Bader's partition of r²SCAN+rVV10's density in our DFT code, on VASP's structures and spins, in units of e. They are usually much smaller than formal charges.", "by_the_cell's_charge": {"+2": {"guest": -0.16, "nearest_neighbours": [{"element": "As", "count": 1, "mean_charge": 0.09, "in_the_perfect_crystal": 0.08}, {"element": "Te", "count": 4, "mean_charge": 0.0, "in_the_perfect_crystal": -0.1}]}, "0": {"guest": -0.19, "nearest_neighbours": [{"element": "As", "count": 2, "mean_charge": 0.13, "in_the_perfect_crystal": 0.08}, {"element": "Te", "count": 3, "mean_charge": -0.08, "in_the_perfect_crystal": -0.07}]}}}, "second_code": {"method": "Our DFT code repeated the stable states in r²SCAN+rVV10 as single points on VASP's structures and spins, with its own PAW files and its own energies of the elements. It then searched each for a lower electronic state, with the spin free and the atoms held. The structures, the band edges, any change in a larger supercell and any hydrogen-like estimate are taken from the first calculation, so those aren't checked.", "search_by_charge": {"+2": "It found no state more than 0.05 eV lower.", "0": "It found no state more than 0.05 eV lower."}}}, "HSE06": {"method": {"name": "HSE06 supercell at one k-point, with the atoms relaxed from where r²SCAN+rVV10 left them after a search in PBEsol, and corrected for its size, with r²SCAN+rVV10's changes of energy in a larger supercell of 100 atoms at four k-points", "program": "Our DFT code, after the semilocal runs in VASP 6.6.1, with our own scripts for the search, the relaxations and the size correction", "known_error": "As it's run here, against 9 measured levels of interstitials (all in Si or Ge), this method was 0.13 eV off on average, or 12% of the gap (28% at worst), where guessing mid-gap is 26% off. Any that it didn't find in the gap (2) count as at its edge. That missed our pass mark, since it lacked over a fifth of the levels. It gave no value for 1 more. As it's run here, against 33 measured levels of 4d and 5d metals on a site (21 in Si or Ge), this method was 0.12 eV off on average, or 10% of the gap (32% at worst), and mostly too high, where guessing mid-gap is 26% off. Any that it didn't find in the gap (6) count as at its edge. That passed our mark. For impurities of all sorts it missed our pass mark in Ge, since it lacked over a fifth of the levels and it often mistook the change from one guest to another: 30 levels were 24% of the gap off on average, and mostly too high. The tests of the method as it's run here weren't blind: the calculation, and our rules for which values count, were refined after results on those cases had been seen, though nothing was fitted to them."}, "values": {"host_band_gap_eV": 0.73, "stable_charges": null, "transition_levels": [{"charges": "+2/+1", "above_valence_band_eV": null, "below_conduction_band_eV": null}, {"charges": "+1/0", "above_valence_band_eV": 0.16, "below_conduction_band_eV": 0.57}]}}, "DD-RSH-CAM": {"method": {"name": "DD-RSH-CAM supercell at one k-point, with the atoms relaxed from where r²SCAN+rVV10 left them after a search in PBEsol, and corrected for its size, with r²SCAN+rVV10's changes of energy in a larger supercell of 100 atoms at four k-points", "program": "Our DFT code, after the semilocal runs in VASP 6.6.1, with our own scripts for the search, the relaxations and the size correction", "known_error": "As it's run here, against 9 measured levels of interstitials (all in Si or Ge), this method was 0.23 eV off on average, or 20% of the gap (54% at worst), and mostly too high, where guessing mid-gap is 26% off. Any that it didn't find in the gap (2) count as at its edge. That missed our pass mark, since it lacked over a fifth of the levels. It gave no value for 1 more. As it's run here, against 31 measured levels of 4d and 5d metals on a site (21 in Si or Ge), this method was 0.17 eV off on average, or 13% of the gap (32% at worst), and mostly too high, where guessing mid-gap is 25% off. Any that it didn't find in the gap (6) count as at its edge. That passed our mark. It gave no value for 2 more. For impurities of all sorts it missed our pass mark in Ge, since it lacked over a fifth of the levels and it often mistook the change from one guest to another: 30 levels were 23% of the gap off on average, and mostly too high. The tests of the method as it's run here weren't blind: the calculation, and our rules for which values count, were refined after results on those cases had been seen, though nothing was fitted to them."}, "values": {"host_band_gap_eV": 0.6, "stable_charges": [1, 0], "further_charges_may_be_stable": true, "transition_levels": [{"charges": "+1/0", "above_valence_band_eV": 0.09, "below_conduction_band_eV": 0.51}]}}}, "explaining_quantities": {"about": "These are for the first supercell, and the charges that came out stable, except those whose energy is only an estimate. Each functional relaxes from the last one's structure, and stops once it's predicted to gain under 8 meV more (16 in r²SCAN, after its first step), so distances may be a few hundredths of an Å off its own minimum, or still the last one's. One k-point can split bonds that should be equal, by as much as 6% for a soft centre in a narrow gap, and so a splitting of that size doesn't show a real distortion. A guest's move off its site may be false too. Orbitals are Kohn–Sham ones at the supercell's one k-point, which misses the band edges, and count from that functional's own valence-band top with no correction for the cell's charge, so they aren't transition levels. The nearest atoms needn't all be bonded.", "host_band_edges_on_r²SCAN+rVV10's_structure_with_the_mean_potentials_aligned": {"r²SCAN+rVV10": {"valence_band_top_eV": 0.0, "conduction_band_bottom_eV": 0.52}, "HSE06": {"valence_band_top_eV": -0.15, "conduction_band_bottom_eV": 0.61}}, "host_static_permittivity_in_r²SCAN_principal_values": [21.2, 119.8, 139.8], "r²SCAN+rVV10": {"moments_and_shares": "within VASP's atomic spheres", "by_charge": {"+2": {"is_settled": false, "nearest_atoms_Å": {"Te": [2.58, 2.64, 2.66, 2.89]}, "largest_move_of_a_host_atom_Å": 0.94, "the_cell's_moment_μB": 0, "highest_filled_orbital": {"eV": -0.15, "percent_on_the_guest": 4}, "lowest_empty_orbital": {"eV": 0.45, "percent_on_the_guest": 8}}, "0": {"is_settled": false, "nearest_atoms_Å": {"Te": [2.6, 2.65, 2.79]}, "largest_move_of_a_host_atom_Å": 0.64, "the_cell's_moment_μB": 0, "highest_filled_orbital": {"eV": 0.02, "percent_on_the_guest": 10}, "lowest_empty_orbital": {"eV": 0.75, "percent_on_the_guest": 3}}}}, "HSE06": {"moments_and_shares": "Hirshfeld's and Voronoi's, in our DFT code", "by_charge": {"+2": {"is_settled": false, "nearest_atoms_Å": {"Te": [2.57, 2.63, 2.63, 3.01]}, "largest_move_of_a_host_atom_Å": 0.98, "the_cell's_moment_μB": 0, "highest_filled_orbital": {"eV": -0.2, "percent_on_the_guest": 2}, "lowest_empty_orbital": {"eV": 0.78, "percent_on_the_guest": 4}}, "+1": {"is_settled": false, "nearest_atoms_Å": {"Te": [2.61, 2.63, 2.88]}, "largest_move_of_a_host_atom_Å": 0.7, "the_cell's_moment_μB": 1, "moment_on_the_guest_μB": 0.12, "highest_filled_orbital": {"eV": 0.09, "percent_on_the_guest": 7}, "lowest_empty_orbital": {"eV": 0.41, "percent_on_the_guest": 8}}, "0": {"is_settled": false, "nearest_atoms_Å": {"Te": [2.59, 2.64, 2.84]}, "largest_move_of_a_host_atom_Å": 0.64, "the_cell's_moment_μB": 0, "highest_filled_orbital": {"eV": 0.01, "percent_on_the_guest": 6}, "lowest_empty_orbital": {"eV": 1.05, "percent_on_the_guest": 2}}}}, "DD-RSH-CAM": {"moments_and_shares": "Hirshfeld's and Voronoi's, in our DFT code", "by_charge": {"+1": {"nearest_atoms_Å": {"Te": [2.6, 2.65, 2.98]}, "largest_move_of_a_host_atom_Å": 0.65, "the_cell's_moment_μB": 1, "moment_on_the_guest_μB": 0.1, "highest_filled_orbital": {"eV": 0.09, "percent_on_the_guest": 6}, "lowest_empty_orbital": {"eV": 0.32, "percent_on_the_guest": 6}}, "0": {"nearest_atoms_Å": {"Te": [2.59, 2.65, 2.95]}, "largest_move_of_a_host_atom_Å": 0.62, "the_cell's_moment_μB": 0, "highest_filled_orbital": {"eV": 0.0, "percent_on_the_guest": 5}, "lowest_empty_orbital": {"eV": 0.95, "percent_on_the_guest": 2}}}}}, "structure": {"host": {"relaxed_in": "r²SCAN+rVV10", "relaxed_by": "our DFT code", "cell": {"a": 14.613, "b": 4.022, "c": 9.989, "beta": 94.73}, "sites": [["As", "4i", 0.1175, 0, 0.4386], ["As", "4i", 0.2951, 0, 0.8586], ["Te", "4i", 0.1283, 0, 0.9679], ["Te", "4i", 0.2785, 0, 0.3361], ["Te", "4i", 0.4653, 0, 0.7121]], "starting_structure": "a measured one from the Crystallography Open Database"}, "defect_in_r²SCAN+rVV10": {"supercell_vectors_Å": [[-0.856, 0.0, 9.952], [7.307, -10.054, 0.024], [7.307, 10.054, 0.024]], "the_16_nearest_atoms_from_the_guest_by_charge_Å": {"+2, not settled": [["As", 0.94, -0.39, 2.27], ["Te", -0.4, 2.46, 0.65], ["Te", -2.11, -0.3, -1.56], ["Te", 0.12, -2.47, 0.98], ["Te", 1.92, -0.26, -2.14], ["As", 2.74, 1.7, -0.41], ["As", 2.75, -2.37, -0.31], ["Te", 3.5, -0.39, 1.69], ["Te", -1.83, 3.57, -1.5], ["As", -2.21, -0.35, 3.77], ["Te", -3.76, 1.69, 1.51], ["Te", -3.52, -2.23, 1.46], ["Te", 1.94, 3.69, -2.15], ["As", -3.02, 1.57, -3.29], ["As", -4.71, -0.33, -0.42], ["As", -2.89, -2.35, -3.16]], "0, not settled": [["As", -0.58, -2.35, 0.52], ["As", -0.55, 2.36, 0.56], ["Te", 0.84, 0.04, 2.46], ["Te", -2.07, 0.01, -1.65], ["Te", 2.0, 0.02, -1.94], ["As", 3.06, -2.0, -0.51], ["As", 3.06, 2.04, -0.52], ["Te", -2.82, -1.97, 1.78], ["Te", -2.81, 2.0, 1.79], ["As", -1.63, 0.02, 3.59], ["As", -4.53, 0.01, -0.69], ["Te", -1.79, -3.97, -1.43], ["Te", -1.8, 3.98, -1.42], ["Te", 0.75, -3.95, 2.31], ["Te", 0.75, 3.98, 2.33], ["Te", 2.0, -4.0, -1.98]]}}}, "notes": {"on all the methods": ["Charges from +4 to 0 were calculated, in a supercell of 50 atoms whose images lie 10.0 Å apart. There, at one mean-value k-point, away from Γ, VASP relaxed 196 defect structures with PBEsol, and then, with r²SCAN+rVV10, the best at each charge that the defect held. A relaxation stops, often at its first step in the second functional, once it is predicted to gain under 4 meV more in the first or 8 meV in the second (16 after its first step), and that gain is counted. One that runs out of steps may have up to 50 meV left. The size correction (after Kumagai and Oba) uses a static permittivity of 21 to 140 by axis. Of the structures in PBEsol, 120 began from random places, at charges of +4, +3, +2, +1 and 0, and 30 of these came to no usable end. An earlier best structure at each such charge was also relaxed further in PBEsol, towards a tolerance of 0.2 meV. Where PBEsol left other forms near the best there, the lowest few were relaxed in r²SCAN+rVV10 too. Last, eight in PBEsol began from the best structure of a nearby charge. That stage, with its finds carried to nearby charges, lowered the first supercell's own state by 0.15 eV at +4 and 0.31 eV at +2. Since the first supercell's size can decide between close structures, 14 more of them, at charges of +4, +3, +2, +1 and 0, were relaxed in r²SCAN+rVV10 in a larger one too. So were two that came of relaxing a winner's structure at a nearby charge in the first supercell, at charges of +1 and 0. For the charge +2 such a structure lies 0.10 eV (14% of HSE06's gap) below the earlier choice there, and 0.31 eV above it in the first supercell. It takes that one's place in both cells. A structure that was replaced didn't go on to the hybrids, in which it could be the lower.", "Only its likeliest places and some random ones were calculated, so a lower one may have been missed.", "A guest that takes a host atom's site, and leaves that atom between the others, can count as this defect too, but the search often misses such forms. The values aren't compared with those of the two as separate defects, which may cost less.", "Only the nearest neighbours are listed, so longer bonds may be left out.", "Every value leaves out spin–orbit coupling, which in r²SCAN+rVV10 narrows the host's gap by 0.14 eV (26%).", "The host was relaxed with its symmetry kept. On a coarser k-mesh that both codes took, VASP's gap with the supercell's PAW files differs from our DFT code's in HSE06 by −0.042 eV (−5.5%), and in DD-RSH-CAM by −0.019 eV (−3.1%). The conduction-band bottom is set by our DFT code's gap, so depths below it from VASP's cells would change by as much against VASP's own.", "DD-RSH-CAM's share of exact exchange comes from the electronic permittivity in r²SCAN, and wasn't made self-consistent. Fitted to the screening in the random-phase approximation on r²SCAN's bands, its inverse range is 1.20 Å⁻¹.", "The search can still miss a lower structure. In 91 settled defects of a random sample, twelve further random starting structures at each charge that they held lowered the least energy at some Fermi level by over 0.1 eV in 11, in r²SCAN's first supercell. The median of those falls was 0.4 eV (17% of the gap), and the largest 1.9 eV. Counting unstable charges too, 27 of 424 states fell by over 0.1 eV. This record's search had one more round than was tested there, and how often that still misses a structure wasn't measured.", "At a charge of +4 and +2, the search's last stage replaced its earlier state, for a gain of under 0.5 eV. That earlier state could still be the lower in a larger supercell or a hybrid.", "To scale any error here, 0.1 eV is 13% of this crystal's gap in HSE06. The tests and other runs of ours that the methods' notes cite mostly used earlier builds of the programs."], "on r²SCAN+rVV10": ["Aligned by the mean electrostatic potential, HSE06's valence-band top lies 0.15 eV below r²SCAN+rVV10's, and its conduction-band bottom 0.09 eV above r²SCAN+rVV10's, whose gap is 0.52 eV with the supercell's settings. Unless it is said below, a deep level stays put while those edges move, so its depth changes by that edge's shift.", "With r²SCAN+rVV10, VASP also relaxed the states that are stable or nearly so in a larger supercell, of 100 atoms whose images lie 14.6 Å apart, and corrected them likewise. That changed their energies by +0.76 eV at +4, +0.27 eV at +3, +0.25 eV at +2, +0.18 eV at +1 and +0.11 eV at 0. In that cell they and the perfect crystal were last relaxed with four k-points in place of one, which by itself changed their energies by up to 0.08 eV, except that a state with a trapped or a widely spread carrier kept one, and takes that change from a state without it. The results include those changes, while the structures are the first cell's. Any other charge takes the change of the nearest one that was repeated, or of that one's earlier structure where the larger cell chose another. Counting from the valence-band top, and with the structures that the larger cell chose, the first cell alone gave (+4/0) at 0.15 eV. Not all of that is settled. A still larger cell might move the formation energy by up to as much again, either way.", "From its element at 0 K, whatever else that would form, it costs 1.05 eV less.", "At a charge of +4 and +2 at least one starting structure didn't settle, or moved atoms too far out for this cell, and is left out. Where Pd has a partly filled d or f shell, its levels are less sure, since r²SCAN misplaces such a shell. At a charge of +4 the search's last stage found a form 0.3 eV lower in PBEsol. It isn't counted, since it moved atoms too far out for this cell, may have distorted the crystal as a whole, or didn't settle in r²SCAN+rVV10, so such a state isn't ruled out, and the energy and levels at that charge may be off by as much. At a charge of +3 the search's last stage found a form 0.3 eV lower in PBEsol. It isn't counted, since it moved atoms too far out for this cell, may have distorted the crystal as a whole, or didn't settle in r²SCAN+rVV10, so such a state isn't ruled out, and the energy and levels at that charge may be off by as much. No run was made at a negative charge, since the search stops where PBEsol shows no level of the defect's own for more electrons, so such a state isn't ruled out. No sure result came of the search for a distortion that traps an electron at a charge of +4, so a lower state at a charge of +3 may have been missed.", "These further numbers aren't settled. A state at a charge of +3 isn't counted, since a carrier is too loosely held for this method to be trusted on its energy. If it is counted, then by r²SCAN+rVV10's own states, at +4, +3, +2, +1 and 0, (+3/0) lies 0.06 eV above the valence-band top. A carrier in a wide orbital is counted from its band edge there, and moves with it from r²SCAN to HSE06. The energy of so spread a hole depends on the cell. At its one k-point, the perfect crystal's highest filled level lies 0.14 eV below the valence-band top.", "A form at a charge of +3, which couldn't be counted, may leave +2 unstable, so the energy and levels at +2 aren't settled. That charge may be the lowest in mid-gap, so the energy there isn't settled. At a charge of +3 a lower form was found that couldn't be counted, and it may be stable.", "These numbers aren't settled, and are only for information. The charges that came out stable are +2 and 0. With the Fermi level at the valence-band top, the formation energy came out at 1.19 eV at a charge of +4 and 1.05 eV at +2. Counted from the valence-band top, the runs put the level (+2/0) at 0.04 eV. In mid-gap the formation energy came out at 1.14 eV.", "The chemical potentials rest on energies at 0 K in r²SCAN+rVV10, by our DFT code, of the elements, the host and any competing phases, each relaxed within its symmetry and searched for lower magnetic states in small cells. Those phases were picked from lists of known and predicted crystals by earlier calculations and learned potentials' estimates, so one may have been missed. Unmeasured cells that seem to be only the host with a little of the guest weren't counted."], "on HSE06": ["Our DFT code then relaxed the perfect cell and six of the defect's structures in HSE06, on the same lattice but without dispersion forces. The perfect cell's atoms moved by up to 0.03 Å, which gained 0.08 eV, and the defect's structures were given the same moves beforehand. The valence-band top and the gap of 0.73 eV are HSE06's by our DFT code for the crystal's own cell, whose atoms were relaxed likewise, but on a k-mesh and with its symmetry kept. That narrowed the gap by 0.03 eV.", "The study in r²SCAN has these doubts. A form at a charge of +3, which couldn't be counted, may leave +2 unstable, so the energy and levels at +2 aren't settled. That charge may be the lowest in mid-gap, so the energy there isn't settled. At a charge of +3 a lower form was found that couldn't be counted, and it may be stable. The hybrid started only from its structures, so a level beside a charge of +2 isn't settled here either.", "This hybrid lacks a form that a semilocal search found. At a charge of +3 a lower form was found that couldn't be counted, so its energy and levels aren't settled.", "At each structure's end our DFT code searched for a lower electronic state, with the net spin free. The atoms were held in that search, so it can miss a state that is lower only once they have moved. For the states that count it found none more than 0.03 eV lower.", "With r²SCAN+rVV10, VASP also relaxed the states that are stable or nearly so in a larger supercell, of 100 atoms whose images lie 14.6 Å apart, and corrected them likewise. That changed their energies by +0.76 eV at +4, +0.27 eV at +3, +0.25 eV at +2, +0.18 eV at +1 and +0.11 eV at 0. In that cell they and the perfect crystal were last relaxed with four k-points in place of one, which by itself changed their energies by up to 0.08 eV, except that a state with a trapped or a widely spread carrier kept one, and takes that change from a state without it. HSE06 wasn't run in that cell, and its energies at those charges are given the same changes. Any other charge takes the change of the nearest one that was repeated, or of that one's earlier structure where the larger cell chose another.", "As the Fermi level rises through the gap, the defect's charge seems to go from +2 to +1, then 0. (+2/+1) isn't settled, and came out 0.08 eV above the valence-band top and 0.65 eV below the conduction-band bottom. (+1/0) lies 0.16 eV above the valence-band top and 0.57 eV below the conduction-band bottom. No negative state was found to be stable in the gap.", "Counting from the valence-band top, the study from r²SCAN+rVV10's energies, in HSE06's gap of 0.76 eV on r²SCAN's structure, has (+2/0) at 0.04 eV. Not all of that study's levels are settled.", "The defect's own relaxation in HSE06 gained 0.11 eV at +4, 0.11 eV at +2, 0.07 eV at +1 and 0.04 eV at 0.", "At a charge of +1 the defect can capture an electron from the conduction-band bottom, which frees 0.57 eV. The atoms then move, by 5.6 amu^½ Å in mass-weighted distance, and give 0.09 eV to phonons, so the emission peaks at 0.48 eV. Of that relaxation, 0.03 eV is the correction for the cell's size, mostly for the ions' polarisation beyond it. The motion and its forces are only those within the cell. They relax too little within the cell for the phonons' energy to be told from noise, but by a classical estimate the band is 0.16 eV wide at half its height at 300 K. As it came, that energy is 15 meV, for a Huang–Rhys factor of 6.3, which is only for information. The two states' parabolas cross 0.62 eV up, which is the classical barrier to capture without light. Any error in HSE06's gap passes into these energies. This isn't the light of a transition within Pd's own d or f shells, which wasn't calculated. With so little relaxation the barrier can't be told from noise either. This hybrid's light, as it's calculated here, wasn't checked against measurement. This capture's relaxation rests on one k-point in the first supercell, and has no usable check on more. ", "At a charge of +4 and +2 at least one starting structure didn't settle, or moved atoms too far out for this cell, and is left out. Where Pd has a partly filled d or f shell, its levels are less sure, since its starting structures and spins come from semilocal functionals, and a hybrid too can misplace such a shell. At a charge of +4 the search's last stage found a form 0.3 eV lower in PBEsol. It isn't counted, since it moved atoms too far out for this cell, may have distorted the crystal as a whole, or didn't settle in r²SCAN+rVV10, so such a state isn't ruled out, and the energy and levels at that charge may be off by as much. At a charge of +3 the search's last stage found a form 0.3 eV lower in PBEsol. It isn't counted, since it moved atoms too far out for this cell, may have distorted the crystal as a whole, or didn't settle in r²SCAN+rVV10, so such a state isn't ruled out, and the energy and levels at that charge may be off by as much. No run was made at a negative charge, since the search stops where PBEsol shows no level of the defect's own for more electrons, so such a state isn't ruled out. That near the valence-band top, and at so high a charge, (+2/+1) may not lie in the gap at all, given the error of the correction for the cell's size. No sure result came of the search for a distortion that traps an electron at a charge of +4, so a lower state at a charge of +3 may have been missed.", "These further numbers aren't settled. A state at a charge of +3 isn't counted, since a carrier is held only weakly or loosely, and a distortion that wasn't calculated might trap it. If it is counted, then by HSE06's own states, at +4, +3, +2, +1 and 0, (+3/+1) lies 0.09 eV above the valence-band top. The energy of so spread a hole depends on the cell. At its one k-point, the perfect crystal's highest filled level lies 0.17 eV below the valence-band top, and the hole gains up to 0.09 eV by exchange with itself."], "on DD-RSH-CAM": ["Our DFT code then relaxed the perfect cell and six of the defect's structures in DD-RSH-CAM, on the same lattice but without dispersion forces. The perfect cell's atoms moved by up to 0.02 Å, which gained 0.01 eV, and the defect's structures were given the same moves beforehand. The valence-band top and the gap of 0.60 eV are DD-RSH-CAM's by our DFT code for the crystal's own cell, whose atoms were relaxed likewise, but on a k-mesh and with its symmetry kept. That hardly changed the gap. DD-RSH-CAM's share of exact exchange falls from 100% at short range to 3% at long range, which is the inverse of the crystal's electronic permittivity, and is half way between at 0.4 Å.", "The study in r²SCAN has these doubts. A form at a charge of +3, which couldn't be counted, may leave +2 unstable, so the energy and levels at +2 aren't settled. That charge may be the lowest in mid-gap, so the energy there isn't settled. At a charge of +3 a lower form was found that couldn't be counted, and it may be stable. The hybrid started only from its structures, so a level beside a charge of +2 isn't settled here either.", "At each structure's end our DFT code searched for a lower electronic state, with the net spin free. The atoms were held in that search, so it can miss a state that is lower only once they have moved. For the states that count it found none more than 0.03 eV lower.", "With r²SCAN+rVV10, VASP also relaxed the states that are stable or nearly so in a larger supercell, of 100 atoms whose images lie 14.6 Å apart, and corrected them likewise. That changed their energies by +0.76 eV at +4, +0.27 eV at +3, +0.25 eV at +2, +0.18 eV at +1 and +0.11 eV at 0. In that cell they and the perfect crystal were last relaxed with four k-points in place of one, which by itself changed their energies by up to 0.08 eV, except that a state with a trapped or a widely spread carrier kept one, and takes that change from a state without it. DD-RSH-CAM wasn't run in that cell, and its energies at those charges are given the same changes. Any other charge takes the change of the nearest one that was repeated, or of that one's earlier structure where the larger cell chose another.", "As the Fermi level rises through the gap, the defect's charge goes from +1 to 0. (+1/0) lies 0.09 eV above the valence-band top and 0.51 eV below the conduction-band bottom. No negative state was found to be stable in the gap.", "Counting from the valence-band top, the study from r²SCAN+rVV10's energies, in HSE06's gap of 0.8 eV, has (+2/0) at 0.04 eV. That puts (+2/0) 0.72 eV below HSE06's conduction-band bottom. Not all of that study's levels are settled.", "The defect's own relaxation in DD-RSH-CAM gained 0.08 eV at +4, 0.06 eV at +2, 0.08 eV at +1 and 0.05 eV at 0.", "At a charge of +4 and +2 at least one starting structure didn't settle, or moved atoms too far out for this cell, and is left out. Where Pd has a partly filled d or f shell, its levels are less sure, since its starting structures and spins come from semilocal functionals, and a hybrid too can misplace such a shell. At a charge of +4 the search's last stage found a form 0.3 eV lower in PBEsol. It isn't counted, since it moved atoms too far out for this cell, may have distorted the crystal as a whole, or didn't settle in r²SCAN+rVV10, so such a state isn't ruled out, and the energy and levels at that charge may be off by as much. At a charge of +3 the search's last stage found a form 0.3 eV lower in PBEsol. It isn't counted, since it moved atoms too far out for this cell, may have distorted the crystal as a whole, or didn't settle in r²SCAN+rVV10, so such a state isn't ruled out, and the energy and levels at that charge may be off by as much. No run was made at a negative charge, since the search stops where PBEsol shows no level of the defect's own for more electrons, so such a state isn't ruled out. No sure result came of the search for a distortion that traps an electron at a charge of +4, so a lower state at a charge of +3 may have been missed.", "These further numbers aren't settled. A state at a charge of +3 isn't counted, since a carrier is held only weakly or loosely, and a distortion that wasn't calculated might trap it. If it is counted, then by DD-RSH-CAM's own states, at +4, +3, +2, +1 and 0, (+3/+1) lies 0.01 eV above the valence-band top. The energy of so spread a hole depends on the cell. At its one k-point, the perfect crystal's highest filled level lies 0.16 eV below the valence-band top, and the hole gains up to 0.06 eV by exchange with itself.", "The level (+1/0) lies so near the valence-band top that the charge +1 may not be stable."]}, "run_times": ["HSE06 single point, with a search for lower states, in our DFT code, 2 runs (50 to 51 atoms): 150 to 330 s each on 8 vCPUs (AMD EPYC).", "HSE06 relaxation, with a search for lower states, in our DFT code, 8 runs (50 to 51 atoms): 278 to 3,681 s each on 8 vCPUs (AMD EPYC, Intel Xeon).", "HSE06 band edges of the host in our DFT code, 2 runs (10 atoms): 65 to 84 s each on 16 vCPUs (Intel Xeon).", "HSE06 relaxation of the host's own cell in our DFT code (10 atoms): 131 s on 8 vCPUs (Intel Xeon).", "DD-RSH-CAM single point, with a search for lower states, in our DFT code (50 atoms): 473 s on 8 vCPUs (Intel Xeon).", "DD-RSH-CAM relaxation, with a search for lower states, in our DFT code, 8 runs (50 to 51 atoms): 689 to 12,535 s each on 8 vCPUs (AMD EPYC, Intel Xeon).", "DD-RSH-CAM band edges of the host in our DFT code, 2 runs (10 atoms): 95 to 161 s each on 16 vCPUs (Intel Xeon).", "DD-RSH-CAM relaxation of the host's own cell in our DFT code (10 atoms): 118 s on 8 vCPUs (Intel Xeon).", "HSE06 single point of a reference in our DFT code (1 atoms): 12 s on 8 vCPUs (AMD EPYC).", "r²SCAN+rVV10 single point, with a search for lower states, in our DFT code, 3 runs (50 to 51 atoms): 56 to 202 s each on 8 vCPUs (AMD EPYC, Intel Xeon).", "r²SCAN+rVV10 single point of a reference in our DFT code (1 atoms): 4 s on 8 vCPUs (Intel Xeon)."]}